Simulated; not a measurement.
{"formula": "LaCuO3", "space_group": "Ama2", "property": "elastic stiffness", "method": {"name": "r²SCAN, from the stresses under strains of about 1% with the atoms relaxed, at 0 K", "program": "dft", "known_error": "In our tests of r²SCAN on semiconductors and insulators without moments, the bulk modulus was typically 6% from the measured one (167 crystals), and the shear modulus 4%, mostly too high (57)."}, "notes": ["The constants are the independent ones, in Voigt's notation, with x along a and y in the plane of a and b.", "The first three moduli are a polycrystal's, as Hill's means of Reuss's and Voigt's bounds, and they give the sound speeds and the Debye temperature. The hydrostatic bulk modulus is a single crystal's, in the limit of zero pressure. The minimum conductivity is Cahill's estimate of what vibrations alone would carry in the same solid fully disordered, at high temperature, and isn't the crystal's.", "An elastically stable crystal can still have unstable vibrations.", "The remaining notes are on the crystal's structure and ground state.", "In our tests on oxides and fluorides of Cu or Ag that is beyond divalent, the gap in r²SCAN was typically 45 to 65% narrower than HSE06's, which may itself be too wide."], "structure": {"cell": {"a": 5.423, "b": 12.742, "c": 4.024}, "sites": [["La", "4b", 0.25, 0.1642, 0], ["Cu", "4b", 0.25, 0.4239, 0.1439], ["O", "4a", 0, 0, 0.8568], ["O", "8c", 0.0178, 0.3345, 0.9909]], "relaxed_in": "r²SCAN", "starting_structure": "a calculated one from the Alexandria database"}, "values": {"bulk_modulus_GPa": 126, "shear_modulus_GPa": 55.1, "young_modulus_GPa": 144, "poisson_ratio": 0.31, "elastically_stable": true, "elastic_constants_GPa": {"C11": 293, "C12": 78.2, "C13": 91.3, "C22": 205, "C23": 85.7, "C33": 159, "C44": 59.6, "C55": 37.0, "C66": 58.1}, "density_g_per_cm3": 5.98, "hydrostatic_bulk_modulus_GPa": 123, "bulk_modulus_bounds_GPa": [123, 130], "shear_modulus_bounds_GPa": [52.5, 57.7], "universal_anisotropy_index": 0.55, "bulk_over_shear_modulus": 2.29, "young_moduli_along_x_y_z_GPa": [236, 155, 110], "linear_compressibilities_along_x_y_z_per_TPa": [1.45, 2.64, 4.04], "longitudinal_sound_speed_km_per_s": 5.78, "transverse_sound_speed_km_per_s": 3.04, "mean_sound_speed_km_per_s": 3.4, "debye_temperature_K": 420, "minimum_lattice_thermal_conductivity_W_per_m_K": 1.1}, "ground_state": {"method": "r²SCAN", "program": "dft", "energy_above_hull_meV_per_atom": 23, "magnetic_order": "none"}, "notes_on_the_results": {"notes": ["The remaining notes are on the crystal's structure and ground state.", "The crystal lies 23 meV per atom above another structure of this formula, a measured one (COD 1551940) in space group R-3c."]}, "run_times": {"this_property": ["r²SCAN relaxation in a fixed cell for the elastic constants, 6 runs (10 atoms, 144 k-points): from 14 s (5 steps) to 22 s (4 steps) on 16 vCPUs (AMD EPYC), summing to 97 s.", "r²SCAN relaxation in a fixed cell for the elastic constants (10 atoms, 144 k-points, 2 steps): 20 s on 4 vCPUs (AMD EPYC).", "Together these used 27 vCPU-minutes."]}}